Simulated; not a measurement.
{"formula": "PtVTe4", "space_group": "P2/m", "property": "band gap", "method": {"name": "HSE06, without phonons or spin–orbit coupling", "program": "dft", "known_error": "In our tests HSE06 left no gap in two magnets that are measured to have one of about 1 eV or more."}, "notes": ["The calculation keeps the crystal's symmetry, so it could miss a gap that needs orbitals or charges to order, or atoms to pair.", "The remaining notes are on the crystal's structure and ground state.", "r²SCAN+rVV10 can give a metal moments that are too large, or that the real one lacks, and can choose the wrong order."], "values": {"band_gap_eV": 0.0}, "structure": {"cell": {"a": 5.763, "b": 3.868, "c": 6.973, "beta": 90.75}, "sites": [["Pt", "1a", 0, 0, 0], ["V", "1f", 0, 0.5, 0.5], ["Te", "2m", 0.2628, 0, 0.3272], ["Te", "2n", 0.249, 0.5, 0.8355]], "relaxed_in": "r²SCAN+rVV10", "starting_structure": "a calculated one from the Alexandria database"}, "ground_state": {"method": "r²SCAN+rVV10", "program": "dft", "energy_above_hull_meV_per_atom": 84, "band_gap_eV": 0.0, "band_gap_with_spin_orbit_eV": 0.0, "magnetic_order": "antiferromagnetic"}, "run_times": {"this_property": ["HSE06 single point with band energies (12 atoms, 48 k-points, bands at 12 k-points, spin-polarised): 2.3 min on 16 vCPUs (AMD EPYC).", "HSE06 single point with band energies (12 atoms, 48 k-points, bands at 12 k-points, spin-polarised): 75 s on 32 vCPUs (AMD EPYC).", "PBEsol+U single point, 2 runs (12 atoms, 12 k-points, spin-polarised): 9 to 16 s each on 4 vCPUs (AMD EPYC).", "PBEsol+U search for the lowest filling of the orbitals (12 atoms, 12 k-points, spin-polarised, light settings): 84 s on 4 vCPUs (AMD EPYC).", "Together these used 85 vCPU-minutes."]}}